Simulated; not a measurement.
{"formula": "Sr2RhSb2", "space_group": "C2/m", "property": "optical response and colour of a metal", "method": {"name": "r²SCAN+rVV10", "program": "dft", "known_error": "In our tests on 21 metals, its reflectance near 633 nm missed the measured one by 4 percentage points in the median, but by 19 to 28 in copper, TiN and AuAl₂, and in an earlier test by 38 in VN."}, "notes": ["The spectrum is that of independent particles, without local fields or spin–orbit coupling. The free electrons' damping isn't calculated, but taken as 0.1 eV. The transitions between bands are smeared by 0.1 eV, and their lifetimes, which would smooth peaks and dips, are left out.", "A reflectance is a flat surface's at normal incidence, and the colour is that of its mirror reflection in daylight. They and ε are means over polarisations. The film is free-standing and has that mean ε, and the sunlight is AM1.5G. The sphere is far smaller than the wavelength, and a value for a range is a mean over photon energy.", "The lowest plasmon is taken as the first energy at which ε₁ rises through zero with an ε₂ under 2, or under 5 if that zero is sharp. The strongest peak of energy loss can lie far higher. Over 8 eV ε₁ often grazes zero, so the plasmon can be many eV wide, and another zero could have counted. Its energy hasn't been tested against measurement."], "structure": {"cell": {"a": 11.807, "b": 4.576, "c": 12.024, "beta": 118.88}, "sites": [["Sr", "4i", 0.0087, 0, 0.1577], ["Sr", "4i", 0.1727, 0, 0.6108], ["Rh", "4i", 0.2932, 0, 0.1473], ["Sb", "4i", 0.3212, 0, 0.9368], ["Sb", "4i", 0.4771, 0, 0.6428]], "relaxed_in": "r²SCAN+rVV10", "starting_structure": "a calculated one from the Alexandria database"}, "values": {"unscreened_plasma_energy_of_free_electrons_eV": 2.89, "least_unscreened_plasma_energy_over_polarisations_eV": 1.99, "polarisation_of_plasmon_and_onset": "in the direction in which the crystal conducts best", "lowest_plasmon_eV": 12.81, "interband_onset_eV": null, "reflectance_percent": {"450 nm": 33, "550 nm": 34, "633 nm": 35, "650 nm": 36}, "permittivity_at_633_nm": {"ε1": 3.6, "ε2": 8.9}, "interband_ε2": {"0.5 eV": 33, "0.75 eV": 24, "1 eV": 18, "1.25 eV": 11, "1.5 eV": 9.4, "2 eV": 9.1, "3 eV": 7.7, "5 eV": 6.4}, "colour_CIELAB": {"L*": 65, "a*": 0, "b*": 1, "C*": 1}, "sunlight_absorbed_by_an_opaque_piece_percent": 55, "daylight_through_a_10_nm_film_percent": 44, "width_of_hyperbolic_range_eV": 0.0, "absorption_of_a_small_sphere_in_water_um2_per_um3": {"400 to 700 nm": 20, "700 to 1350 nm": 11}, "mean_interband_ε2_from_800_to_2500_nm": 18}, "ground_state": {"method": "r²SCAN+rVV10", "program": "dft", "energy_above_hull_meV_per_atom": 80, "magnetic_order": "none"}, "notes_on_the_results": {"notes": ["The free electrons' plasma energy is 2.89 eV (4.0 along b, 2.2 at 30° from c and 2.0 at 59° from a). The plasmon is given for light polarised in the direction in which the crystal conducts best. That polarisation's ε₁ first rises through zero at 1.97 eV, but with an ε₂ of 5.0 that is too damped to count as a plasmon. With such a loss a zero counts only if its width is under a fifth of its energy, and this one's width is 0.97 eV. The lowest zero that is sharp, or has little loss, is the plasmon at 12.81 eV.", "For light polarised in the direction in which the crystal conducts best, the ε₂ of the transitions between bands is already over 1 at 0.3 eV, the lowest energy that is looked at, so no onset is given. A clear window, in which it stays under 1 just above the plasmon, is looked for only where the plasmon lies under 5 eV.", "At 633 nm, by axis, ε is −0.08 + 5.0i along b, 2.7 + 8.9i at 46° from a and 8.1 + 13i at 18° from c. Depending on the polarisation, the reflectance runs from 31 to 42%, a contrast of 11 points.", "The absorption of a small sphere of it in water has no strong, clear peak between 0.5 and 5 eV, but rises to 57 μm² per μm³ by 5 eV. The sphere's plasmon needs ε₁ near −3.5 and a small ε₂.", "From 0.41 eV to 1.96 eV, ε₁ is negative for one polarisation and positive for another, and that is the widest of several such stretches. But to count as hyperbolic it has to be larger in size than ε₂ in both, and no such range is 0.05 eV wide. Within that stretch it comes nearest at 1.56 eV, where ε is −4.5 + 7.2i along b and 5.0 + 7.8i at 19° from c."]}, "run_times": {"this_property": ["r²SCAN+rVV10 single point with independent-particle optics (10 atoms, 240 k-points, 177 bands, k·p interpolation between the k-points): 54 s on 16 vCPUs (AMD EPYC)."]}}